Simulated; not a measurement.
{"formula": "CuIn2", "space_group": "C2/c", "property": "Bader charges", "method": {"name": "r²SCAN, with Bader's analysis of the density", "program": "our DFT code", "known_error": "In our tests on over 100 crystals, our DFT code's and VASP's mean charges of an element differed by 0.01 e in the median, and by about 0.3 e at most, in perchlorates, where our DFT code's match a calculation with all the electrons."}, "notes": ["A Bader charge is not an oxidation state: in a salt it's usually smaller, and in an alloy it also counts how the atoms share the space.", "Our own script averages the atoms' charges, and gives any maximum of the density on a bond between two like atoms of a non-metal or metalloid to those atoms.", "Electrons between the atoms, as in an electride, count as an atom's unless the density has a maximum there."], "values": {"mean_charges_e": {"Cu": -0.33, "In": 0.17}, "mean_basin_volumes_Å3": {"Cu": 15.3, "In": 21.7}}, "structure": {"cell": {"a": 8.448, "b": 6.63, "c": 5.343, "beta": 128.41}, "sites": [["Cu", "4e", 0, 0.0001, 0.25], ["In", "8f", 0.1628, 0.3371, 0.1639]], "relaxed_in": "r²SCAN", "starting_structure": "a calculated one from the Alexandria database"}, "ground_state": {"method": "r²SCAN", "program": "our DFT code", "energy_above_hull_meV_per_atom": 56, "magnetic_order": "none"}, "notes_on_the_results": {"notes": ["The remaining notes are on the crystal's structure and ground state.", "The crystal's structure is within 0.1 Å of space group I4/mcm.", "The crystal lies 56 meV per atom above another structure of this formula, one built by analogy with a form of AuIn₂, in space group Fm-3m."]}, "run_times": {"this_property": ["Our DFT code, r²SCAN single point with Bader charges (6 atoms, 810 k-points): 52 s on 4 vCPUs (Intel Xeon)."]}}